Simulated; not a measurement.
{"formula": "Fr2NaMoCl6", "space_group": "Fm-3m", "property": "orbital make-up of the electronic states", "method": {"name": "r²SCAN+U+rVV10 (U = 2.7 eV on Mo), with Löwdin's projections of the states", "program": "our DFT code", "known_error": "In our tests on eleven compounds of Cr to Ni, VASP's U, which acts on other orbitals than our DFT code's, gave the d states 1 to 9 points more of the valence edge, in one made the lowest empty state another band's, and moved the d states' centre up by up to 0.4 eV and the anion's p down by up to 0.6 in the five where those were compared, while another choice of orbitals often changes a share by 10 to 60% of itself."}, "notes": ["Our DFT code projects the states on free atoms' orbitals, made orthogonal by Löwdin's method, and our own script averages over energy, so counts and shares are approximate.", "A shell's centre is the mean energy of the middle 80% of its filled states, over all its element's atoms, and its marks are the means around their 10% and 90% points. Its count includes its share of the bonds, so a formally empty shell has one too.", "Energies are from the valence-band top, and states are counted down to −17 eV. A shell may have gaps between its marks, so its centre is a mean and needn't be a level. Weight in a distant band can pull a mark far out, and the centre too.", "The U lowers the filled states of the shell that it acts on and raises the empty ones, so these figures depend on its size.", "The shares of the highest filled and the lowest empty state are means over any states that are degenerate with them. Those within 0.3 eV can differ, since a flatter band nearby can outweigh that state.", "The rest of the states lies in shells that aren't named, such as most elements' outer s, or in no orbital, as between the atoms. Most metals' empty p shells aren't projected on, so their neighbours' counts and shares take in part of that weight.", "The values leave out spin–orbit coupling.", "The remaining notes are on the crystal's structure and ground state.", "Nearly all the compounds of Fr from which the hull is built are copies of like elements' compounds, so a missing competing phase is likelier than usual.", "r²SCAN+U+rVV10 can choose the wrong magnetic order, or give one to a crystal that really has none."], "caution": "The crystal's structure or ground state is in some doubt; see the notes after the results.", "values": {"filled_shells": {"Mo 4d": {"electrons_per_atom": 4.5, "centre_eV": -2.48, "lower_mark_eV": null, "upper_mark_eV": -0.2}, "Cl 3p": {"electrons_per_atom": 5.6, "centre_eV": -2.01, "lower_mark_eV": -3.6, "upper_mark_eV": -0.9}}, "shares_within_0.3_eV_of_the_valence_band_top_percent": {"Cl 3p": 52, "Mo 4d": 45, "the rest": 3}, "shares_within_0.3_eV_of_the_conduction_band_bottom_percent": {"Mo 4d": 61, "Cl 3p": 22, "the rest": 17}, "shares_of_the_highest_filled_state_percent": {"Cl 3p": 55, "Mo 4d": 44, "the rest": 2}, "shares_of_the_lowest_empty_state_percent": {"Mo 4d": 61, "Cl 3p": 17, "the rest": 22}}, "structure": {"cell": {"a": 10.448}, "sites": [["Fr", "8c", 0.25, 0.25, 0.25], ["Na", "4a", 0, 0, 0], ["Mo", "4b", 0.5, 0.5, 0.5], ["Cl", "24e", 0.2629, 0, 0]], "relaxed_in": "r²SCAN+U+rVV10 (U = 2.7 eV on Mo)", "starting_structure": "a guess, made by putting other elements into another crystal's structure, with its cell estimated from like compounds, by learned potentials and a fit to DFT's volumes"}, "ground_state": {"method": "r²SCAN+U+rVV10", "program": "our DFT code", "energy_above_hull_meV_per_atom": 0, "magnetic_order": "antiferromagnetic"}, "notes_on_the_results": {"notes": ["Part of Mo 4d lies far down, among the s bands, which pull its lower mark down to −6.0 eV, so that isn't given as a value.", "The remaining notes are on the crystal's structure and ground state.", "The spins lie 7.4 Å or more apart and hardly couple, so they would be paramagnetic at all but the lowest temperatures.", "The gap in r²SCAN+U+rVV10 may be too narrow, but a U on Mo or W can also open a gap in a crystal that is really a metal."]}, "run_times": {"this_property": ["Our DFT code, r²SCAN+U+rVV10 single point with density of states (20 atoms, 48 k-points, 384-point k-mesh for the density of states, spin-polarised): 93 s on 16 vCPUs (Intel Xeon)."]}}